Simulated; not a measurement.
{"formula": "NbSbF10", "space_group": "P-1", "property": "Seebeck coefficient against doping and temperature", "of": {"carriers": "holes"}, "method": {"name": "Boltzmann equation at a constant relaxation time, on HSE06's bands with spin–orbit coupling, as our own script fitted them to its levels and r²SCAN's", "program": "The DFT code and BoltzTraP2 26.3.1", "known_error": "In our only tests with gaps over 1 eV in r²SCAN, on three oxides and TiCoSb, whose gaps reach 2.2 eV, it fell short of all 14 measured coefficients, typically by a third. Our checks add no k-points between the lines that a note describes, so a value can occasionally be off by several times what they show, above all where many bands cross near an edge, as in a supercell."}, "notes": ["Each mass is that of one parabolic band with as many holes and the same conductivity or Seebeck coefficient.", "The values without an axis are for grains of all orientations side by side. In so low a symmetry the axes are the conductivity's principal ones, which are found anew at each doping and temperature.", "While one sign of carrier conducts, the coefficient depends on how the relaxation time changes with energy, and not on its length. The second set of values has scattering in proportion to the density of states, which in doped crystals missed measurements by more, nearly always falling short, and sometimes had the wrong sign.", "Doping only moves the Fermi level in the static crystal's bands, which is crude at 10²¹ per cm³. Phonon drag and polarons are left out, and whether the crystal can be so doped or so heated isn't calculated.", "The remaining notes are on the crystal's structure and ground state.", "The gap of a halide in r²SCAN+rVV10 is typically 25 to 35% too narrow, by our tests."], "caution": "Some of these results are doubtful; see the notes after them.", "structure": {"cell": {"a": 5.526, "b": 7.082, "c": 9.167, "alpha": 87.46, "beta": 74.67, "gamma": 79.64}, "sites": [["Nb", "2i", 0.1698, 0.3587, 0.2123], ["Sb", "2i", 0.4712, 0.2316, 0.6876], ["F", "2i", -0.0309, 0.8172, 0.8606], ["F", "2i", 0.0438, 0.3345, 0.4171], ["F", "2i", 0.2099, 0.4644, 0.7411], ["F", "2i", 0.2018, 0.5356, 0.0567], ["F", "2i", 0.2139, 0.0955, 0.6862], ["F", "2i", 0.258, 0.975, 0.3566], ["F", "2i", 0.2931, 0.5946, 0.3039], ["F", "2i", 0.4352, 0.197, 0.8955], ["F", "2i", 0.4837, 0.7017, 0.5154], ["F", "2i", 0.501, 0.2432, 0.1794]], "relaxed_in": "r²SCAN+rVV10", "starting_structure": "a measured one from the Crystallography Open Database"}, "values": {"net_doping_per_cm3": [1e+18, 1e+19, 1e+20, 1e+21], "seebeck_coefficient_microvolt_per_K": {"300 K": [760, 562, 364, 166], "600 K": [837, 639, 440, 244], "900 K": [889, 690, 492, 296]}, "seebeck_coefficient_with_scattering_by_density_of_states_microvolt_per_K": {"300 K": [718, 520, 322, 127], "600 K": [812, 613, 415, 221], "900 K": [873, 675, 477, 282]}, "seebeck_coefficient_by_axis_microvolt_per_K": {"best conducting": {"300 K": [754, 556, 357, 158], "600 K": [826, 627, 429, 232], "900 K": [884, 686, 488, 293]}, "second": {"300 K": [753, 554, 356, 157], "600 K": [821, 622, 424, 228], "900 K": [895, 696, 499, 307]}, "third": {"300 K": [822, 623, 426, 234], "600 K": [900, 702, 504, 304], "900 K": [892, 693, 494, 288]}}, "conductivity_over_relaxation_time_1e18_per_ohm_m_s": {"300 K": [0.0012, 0.012, 0.11, 0.96], "600 K": [0.00054, 0.0054, 0.053, 0.49], "900 K": [0.00037, 0.0037, 0.037, 0.36]}, "conductivity_over_relaxation_time_by_axis_1e18_per_ohm_m_s": {"best conducting": {"300 K": [0.0021, 0.021, 0.2, 1.7], "600 K": [0.00088, 0.0088, 0.087, 0.79], "900 K": [0.00059, 0.0059, 0.059, 0.56]}, "second": {"300 K": [0.0011, 0.011, 0.11, 0.87], "600 K": [0.00045, 0.0045, 0.044, 0.4], "900 K": [0.0003, 0.003, 0.03, 0.29]}, "third": {"300 K": [0.00034, 0.0034, 0.034, 0.32], "600 K": [0.00027, 0.0027, 0.027, 0.27], "900 K": [0.00023, 0.0023, 0.023, 0.22]}}, "fermi_level_below_the_valence_band_top_eV": {"300 K": [-0.19, -0.13, -0.07, 0.0], "600 K": [-0.43, -0.31, -0.19, -0.07], "900 K": [-0.69, -0.51, -0.33, -0.15]}, "conductivity_mass_in_electron_masses": {"300 K": [24, 24, 25, 29], "600 K": [53, 53, 53, 58], "900 K": [75, 75, 76, 79]}, "seebeck_mass_in_electron_masses": {"300 K": [7.9, 7.9, 7.8, 7.1], "600 K": [7.2, 7.2, 7.1, 7.0], "900 K": [7.1, 7.1, 7.1, 7.1]}, "highest_power_factor_over_relaxation_time_1e10_W_per_m_K2_s": {"300 K": 2.8, "600 K": 2.9, "900 K": 3.1}, "doping_at_that_power_factor_per_cm3": {"300 K": 7e+20, "600 K": 1e+21, "900 K": 1e+21}, "seebeck_coefficient_at_that_power_factor_microvolt_per_K": {"300 K": 199, "600 K": 244, "900 K": 296}, "gap_of_these_bands_eV": 7.01}, "ground_state": {"method": "r²SCAN+rVV10", "program": "dft", "energy_above_hull_meV_per_atom": 0, "magnetic_order": "none"}, "notes_on_the_results": {"notes": ["The holes are so heavy that they may hop rather than move in bands, which the calculation assumes.", "The bands are r²SCAN's, corrected by a fit to HSE06's own levels at 37 k-points. Near the edges the fit misses a point that is left out of it by about 4 meV, on average.", "The bands have a gap of 7.01 eV, against a gap of 5.45 eV in r²SCAN with spin–orbit coupling.", "Within 0.3 eV of their top, the valence bands have maxima at Γ (one valley), at Γ (one valley, 0.06 eV lower), at the zone-boundary point k = (0.5, 0.5, 0) (one valley, 0.11 eV lower), at the zone-boundary point k = (0, 0.5, 0) (one valley, 0.15 eV lower) and further off at other points. Here k is in the reciprocal axes of the conventional cell. Valleys with a barrier of under 15 meV between them count as one. Where two bands cross, the interpolation can make the crossing look like a valley.", "The sums count the calculated bands' states within 1.2 eV of the band edges, with BoltzTraP2's limit on the Fermi function's argument (fd._FD_XMAX) set to 60. For the second set, our script finds the mean squared velocity at each energy in bins of 0.005 meV, on up to eight randomly shifted k-meshes.", "BoltzTraP2 interpolated the bands from 281 k-points that symmetry leaves distinct, and misses further points near the edges by about 1 meV. The crystal's lattice planes lie up to 8.8 Å apart, so each k-point near a band edge was put on a line of 16 across the zone, at right angles to those planes. As a check, the sums were repeated with lines of half as many, and with a Fourier series that is smoother from one line to the next, each time with other random shifts. That changes the given tables of Seebeck coefficients and conductivities by 2% or less, with a coefficient's size taken as at least 86 μV/K and at most 500.", "The highest power factor is sought among the dopings of 10¹⁷ to 10²¹ per cm³ that give the coefficient the carriers' own sign, and leave the Fermi level within 0.5 eV of the gap. At 600 and 900 K it is still rising at one of those limits.", "The remaining notes are on the crystal's structure and ground state.", "The crystal's relaxation moved far from the starting structure.", "Its volume ends 10% smaller than in the measured structure from which it began. The calculation leaves out thermal and zero-point expansion."]}, "run_times": {"this_property": ["r²SCAN single point (24 atoms, 32 k-points): 12 s on 4 vCPUs (AMD EPYC).", "r²SCAN single point (24 atoms, 140 k-points): 16 s on 16 vCPUs (AMD EPYC).", "r²SCAN single point with band energies, 2 runs (24 atoms, 32 k-points): 7 s (bands at 7 k-points) and 14 s (bands at 130 k-points) on 16 vCPUs (AMD EPYC).", "r²SCAN+SOC single point with band energies, 4 runs (24 atoms, 32 k-points): from 22 s (bands at 7 k-points) to 67 s (bands at 71 k-points) on 16 vCPUs (AMD EPYC), summing to 2.5 min.", "Gaussian-process model of a hybrid's correction to the bands, 3 runs: 2 s each on 4 vCPUs (AMD EPYC), summing to 6 s.", "HSE06+SOC single point with band energies, 3 runs (24 atoms, 12 k-points, light settings): from 72 s (bands at 9 k-points) to 1.7 min (bands at 12 k-points) on 32 vCPUs (AMD EPYC), summing to 4.1 min.", "r²SCAN+SOC single point with band energies, 3 runs (24 atoms, 32 k-points, bands at 72 k-points): 75 s to 1.7 min each on 16 vCPUs (Intel Xeon), summing to 4.3 min.", "BoltzTraP2, band interpolation and Boltzmann transport, 3 runs (24 atoms, 33 bands): from 43 s to 58 s (both of those: 281 irreducible k-points) on 4 vCPUs (AMD EPYC), summing to 2.5 min.", "BoltzTraP2, band interpolation and search for valleys (24 atoms, 33 bands, 71 irreducible k-points): 3 s on 4 vCPUs (AMD EPYC).", "Together these used 4.4 vCPU-hours."]}}